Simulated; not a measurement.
{"formula": "NaGa(SeO3)2", "space_group": "Pnma", "property": "spin–orbit splittings at the band edges", "method": {"name": "r²SCAN with spin–orbit coupling", "program": "dft", "known_error": "In our tests on 11 semiconductors with no atom heavier than tellurium, r²SCAN's split-off energies were typically 5% under the measured ones (in Carrier and Wei, arXiv:cond-mat/0403409), while its gaps are usually too narrow, and its spin splittings have had only one test against measurement (Sakano et al., arXiv:1205.3005)."}, "notes": ["The bands, and so the gap, were made self-consistent with spin–orbit coupling, with no atom moved.", "The crystal has an inversion, which with time reversal keeps every level twofold, so no band's spins are split.", "Coordinates of k are in the reciprocal axes of the conventional cell.", "The remaining notes are on the crystal's structure and ground state.", "The gap in r²SCAN is typically 20 to 30% too narrow, by our tests."], "values": {"r²SCAN_gap_without_the_coupling_eV": 4.08, "r²SCAN_gap_with_the_coupling_eV": 4.07, "valence_top_at": "near k = (0, 0.08, 0)", "conduction_bottom_at": "Γ", "valence_spin_splitting_meV": 0, "valence_spin_splitting_coefficient_α_eV_Å": 0, "conduction_spin_splitting_meV": 0, "conduction_spin_splitting_coefficient_α_eV_Å": 0}, "structure": {"cell": {"a": 12.47, "b": 5.321, "c": 7.828}, "sites": [["Na", "4c", 0.1119, 0.25, 0.013], ["Ga", "4c", 0.3985, 0.25, 0.2004], ["Se", "4c", 0.2065, 0.25, 0.4892], ["Se", "4c", 0.4332, 0.25, 0.7899], ["O", "4c", 0.339, 0.25, 0.4338], ["O", "4c", 0.4813, 0.25, 0.992], ["O", "8d", 0.002, 0.0062, 0.8001], ["O", "8d", 0.2115, -0.0002, 0.6259]], "relaxed_in": "r²SCAN", "starting_structure": "a measured one from the Crystallography Open Database"}, "ground_state": {"method": "r²SCAN", "program": "dft", "energy_above_hull_meV_per_atom": 0, "magnetic_order": "none"}, "notes_on_the_results": {"notes": ["Without the coupling, neither edge is a threefold level that lies clear of the other bands, so no split-off energy is given."]}, "run_times": {"this_property": ["r²SCAN+SOC single point with band energies (40 atoms, 24 k-points, with a search for the band edges over many further k-points): 33 s on 16 vCPUs (AMD EPYC)."]}}